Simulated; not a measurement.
{"formula": "BaF2", "space_group": "Fm-3m", "property": "relaxed structure and ground state", "method": {"name": "vdW-DF2", "program": "VASP 6.6.1", "in_general": "The crystal is relaxed with density functional theory in VASP, a plane-wave PAW code, using vdW-DF2, a nonlocal van der Waals functional, with spin. DFT starts from a learned potential's guess (PET-MAD or PET-OMat) where that lies near the starting structure, and from the starting structure too where the guess goes far. A few collinear magnetic orders are tried wherever a moment survives, and the relaxation keeps the starting symmetry unless such an order lowers it. All this is at 0 K, for perfectly ordered crystals, without zero-point energy, spin–orbit coupling or a Hubbard U. VASP gives the energies, forces and stresses, and our own optimiser moves the atoms and the cell, with the stress corrected for the finite cutoff."}, "structure": {"cell": {"a": 6.323}, "sites": [["Ba", "4a", 0, 0, 0], ["F", "8c", 0.25, 0.25, 0.25]], "relaxed_in": "vdW-DF2", "starting_structure": "a measured one from the Crystallography Open Database", "before_relaxation": {"space_group": "Fm-3m", "cell": {"a": 6.2}, "sites": [["Ba", "4a", 0, 0, 0], ["F", "8c", 0.25, 0.25, 0.25]]}}, "values": {"volume_Å3_per_atom": 21.07, "density_g_per_cm3": 4.61, "formation_energy_eV_per_atom": -4.224, "band_gap_eV": 6.19, "least_direct_gap_eV": 6.27, "magnetic_order": "none"}, "measured": ["Measured at an unlisted temperature: a = 6.200 Å (Wyckoff, Crystal Structures, volume 1, 1963; COD 9009004). The relaxed volume is 6.1% larger."], "notes_on_the_results": {"notes": ["Relaxed BaF₂: space group Fm-3m, 3 atoms in the primitive cell, 21.07 Å³ per atom, 4.61 g/cm³", "Neighbours: Ba has 8 F at 2.74 Å [BaF₈ cube]. F has 4 Ba at 2.74 Å.", "Formation energy: −4.224 eV per atom, from bcc Ba (space group Im-3m) and F₂ molecules.", "Magnetism: no moments survive from a start with parallel spins.", "Band gap (vdW-DF2): 6.19 eV, indirect, from a point near k = (0.45, 0.45, 0) to Γ. The least direct gap is 6.27 eV, at Γ. Here k is in the reciprocal axes of the conventional cell."]}, "run_times": {"this_calculation": ["VASP, vdW-DF2 single point, 2 runs (3 atoms): 15 s (4×4×4 k-mesh, spin-polarised, light settings) and 15 s (7×7×7 k-mesh) on 16 vCPUs (AMD EPYC).", "The learned potential PET-OMat, finite-difference Hessian to precondition DFT's relaxation (3 atoms): 15 s on 4 vCPUs (AMD EPYC).", "VASP, vdW-DF2 relaxation (3 atoms, 4×4×4 k-mesh, 3 steps): 29 s on 16 vCPUs (AMD EPYC).", "VASP, vdW-DF2 single point with band energies (3 atoms, 5×5×5 k-mesh, bands at 57 k-points): 31 s on 16 vCPUs (AMD EPYC).", "Together these used 25 vCPU-minutes."]}}